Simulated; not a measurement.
{"series": "Responses to fields and strains: ZrO2 with 1 La on cation sites and 1 X on cation sites, in a cell of 32 formula units, stress-free", "what_changes": "the element X", "about": "These values are gathered from the members' own records, and the series may have further members that aren't given here. A pair of members is compared in the methods that have both. The methods disagree on it if two put it in opposite orders, each by more than any stated margin, and it's otherwise too close to tell if one is within that margin. Signs are counted likewise. A percentage is null where the mean size is within the margin. Agreement between methods doesn't show that they're right.", "quantities": [{"quantity": "the polar phase's mean static permittivity", "methods_and_checks": ["DFT, for one domain at 0 K, from structures that the learned potential PET-MAD proposed. Each functional has its own relaxations. Against measurements, the static permittivity of stress-free cells in r²SCAN+rVV10 had errors of −31 to +145% (8 values) in HfO2 and its alloys and −11 to +27% (6 values) in ZrO2 and its alloys."], "members": [{"member": "Nb", "r²SCAN+rVV10": 26.3, "r²SCAN": 27.2, "PBEsol": 27.6, "LDA": 25.7, "HSE06": 26.2}, {"member": "Ta", "r²SCAN+rVV10": 26.0, "r²SCAN": 26.9, "PBEsol": 27.3, "LDA": 25.4, "HSE06": 25.8}, {"member": "V", "r²SCAN+rVV10": 28.4, "r²SCAN": 29.2, "PBEsol": 30.3, "LDA": 28.7, "HSE06": 28.1}], "agreement": {"margin": 0.3, "all methods": {"on_each_member's_sign": {"agree": 3, "disagree": 0}, "on_each_pair's_order": {"agree": 2, "disagree": 0, "too_close_to_tell": 1}}, "r²SCAN against r²SCAN+rVV10": {"on_each_member's_sign": {"agree": 3, "disagree": 0}, "on_each_pair's_order": {"agree": 2, "disagree": 0, "too_close_to_tell": 1}, "mean_difference": 0.867, "mean_absolute_difference_as_percent_of_the_mean_size": 3.2, "mean_absolute_difference_in_changes_between_members_as_percent_of_their_mean_size": 4.2}, "PBEsol against r²SCAN+rVV10": {"on_each_member's_sign": {"agree": 3, "disagree": 0}, "on_each_pair's_order": {"agree": 2, "disagree": 0, "too_close_to_tell": 1}, "mean_difference": 1.5, "mean_absolute_difference_as_percent_of_the_mean_size": 5.6, "mean_absolute_difference_in_changes_between_members_as_percent_of_their_mean_size": 25.0}, "LDA against r²SCAN+rVV10": {"on_each_member's_sign": {"agree": 3, "disagree": 0}, "on_each_pair's_order": {"agree": 2, "disagree": 0, "too_close_to_tell": 1}, "mean_difference": -0.3, "mean_absolute_difference_as_percent_of_the_mean_size": 1.9, "mean_absolute_difference_in_changes_between_members_as_percent_of_their_mean_size": 37.5}, "HSE06 against r²SCAN+rVV10": {"on_each_member's_sign": {"agree": 3, "disagree": 0}, "on_each_pair's_order": {"agree": 2, "disagree": 0, "too_close_to_tell": 1}, "mean_difference": -0.2, "mean_absolute_difference_as_percent_of_the_mean_size": 0.7, "mean_absolute_difference_in_changes_between_members_as_percent_of_their_mean_size": 8.3}}}, {"quantity": "the polar phase's e33, in C/m²", "methods_and_checks": ["DFT, for one domain at 0 K, from structures that the learned potential PET-MAD proposed. Each functional has its own relaxations. Signs are for an axis along the polarisation, as counted from the fluorite structure. This quantity wasn't checked against measurements in HfO2 or ZrO2."], "members": [{"member": "Nb", "r²SCAN+rVV10": -1.83, "r²SCAN": -1.65, "PBEsol": -1.7, "LDA": -1.94, "HSE06": -1.56}, {"member": "Ta", "r²SCAN+rVV10": -1.82, "r²SCAN": -1.63, "PBEsol": -1.69, "LDA": -1.93, "HSE06": -1.54}, {"member": "V", "r²SCAN+rVV10": -1.96, "r²SCAN": -1.7, "PBEsol": -1.87, "LDA": -2.2, "HSE06": -1.57}], "agreement": {"margin": 0.015, "all methods": {"on_each_member's_sign": {"agree": 3, "disagree": 0}, "on_each_pair's_order": {"agree": 1, "disagree": 0, "too_close_to_tell": 2}}, "r²SCAN against r²SCAN+rVV10": {"on_each_member's_sign": {"agree": 3, "disagree": 0}, "on_each_pair's_order": {"agree": 2, "disagree": 0, "too_close_to_tell": 1}, "mean_difference": 0.21, "mean_absolute_difference_as_percent_of_the_mean_size": 11.2, "mean_absolute_difference_in_changes_between_members_as_percent_of_their_mean_size": 57.1}, "PBEsol against r²SCAN+rVV10": {"on_each_member's_sign": {"agree": 3, "disagree": 0}, "on_each_pair's_order": {"agree": 2, "disagree": 0, "too_close_to_tell": 1}, "mean_difference": 0.117, "mean_absolute_difference_as_percent_of_the_mean_size": 6.2, "mean_absolute_difference_in_changes_between_members_as_percent_of_their_mean_size": 28.6}, "LDA against r²SCAN+rVV10": {"on_each_member's_sign": {"agree": 3, "disagree": 0}, "on_each_pair's_order": {"agree": 2, "disagree": 0, "too_close_to_tell": 1}, "mean_difference": -0.153, "mean_absolute_difference_as_percent_of_the_mean_size": 8.2, "mean_absolute_difference_in_changes_between_members_as_percent_of_their_mean_size": 92.9}, "HSE06 against r²SCAN+rVV10": {"on_each_member's_sign": {"agree": 3, "disagree": 0}, "on_each_pair's_order": {"agree": 1, "disagree": 0, "too_close_to_tell": 2}, "mean_difference": 0.313, "mean_absolute_difference_as_percent_of_the_mean_size": 16.8, "mean_absolute_difference_in_changes_between_members_as_percent_of_their_mean_size": 85.7}}}, {"quantity": "the polar phase's d33 with its plane clamped, in pm/V", "methods_and_checks": ["DFT, for one domain at 0 K, from structures that the learned potential PET-MAD proposed. Each functional has its own relaxations. Signs are for an axis along the polarisation, as counted from the fluorite structure. This quantity wasn't checked against measurements in HfO2 or ZrO2."], "members": [{"member": "Nb", "r²SCAN+rVV10": -5.14, "r²SCAN": -4.53, "PBEsol": -4.88, "LDA": -5.44, "HSE06": -4.1}, {"member": "Ta", "r²SCAN+rVV10": -5.08, "r²SCAN": -4.46, "PBEsol": -4.83, "LDA": -5.4, "HSE06": -4.02}, {"member": "V", "r²SCAN+rVV10": -5.53, "r²SCAN": -4.75, "PBEsol": -5.45, "LDA": -6.26, "HSE06": -4.23}], "agreement": {"margin": 0.05, "all methods": {"on_each_member's_sign": {"agree": 3, "disagree": 0}, "on_each_pair's_order": {"agree": 2, "disagree": 0, "too_close_to_tell": 1}}, "r²SCAN against r²SCAN+rVV10": {"on_each_member's_sign": {"agree": 3, "disagree": 0}, "on_each_pair's_order": {"agree": 3, "disagree": 0}, "mean_difference": 0.67, "mean_absolute_difference_as_percent_of_the_mean_size": 12.8, "mean_absolute_difference_in_changes_between_members_as_percent_of_their_mean_size": 37.8}, "PBEsol against r²SCAN+rVV10": {"on_each_member's_sign": {"agree": 3, "disagree": 0}, "on_each_pair's_order": {"agree": 2, "disagree": 0, "too_close_to_tell": 1}, "mean_difference": 0.197, "mean_absolute_difference_as_percent_of_the_mean_size": 3.7, "mean_absolute_difference_in_changes_between_members_as_percent_of_their_mean_size": 40.0}, "LDA against r²SCAN+rVV10": {"on_each_member's_sign": {"agree": 3, "disagree": 0}, "on_each_pair's_order": {"agree": 2, "disagree": 0, "too_close_to_tell": 1}, "mean_difference": -0.45, "mean_absolute_difference_as_percent_of_the_mean_size": 8.6, "mean_absolute_difference_in_changes_between_members_as_percent_of_their_mean_size": 95.6}, "HSE06 against r²SCAN+rVV10": {"on_each_member's_sign": {"agree": 3, "disagree": 0}, "on_each_pair's_order": {"agree": 3, "disagree": 0}, "mean_difference": 1.13, "mean_absolute_difference_as_percent_of_the_mean_size": 21.6, "mean_absolute_difference_in_changes_between_members_as_percent_of_their_mean_size": 57.8}}}, {"quantity": "the tetragonal phase's mean static permittivity", "methods_and_checks": ["DFT, for one domain at 0 K, from structures that the learned potential PET-MAD proposed. Each functional has its own relaxations. Against measurements, the static permittivity of stress-free cells in r²SCAN+rVV10 had errors of −31 to +145% (8 values) in HfO2 and its alloys and −11 to +27% (6 values) in ZrO2 and its alloys."], "members": [{"member": "Nb", "r²SCAN+rVV10": 49.9, "r²SCAN": 57.7, "PBEsol": 53.1, "LDA": 40.9, "HSE06": 54.1}, {"member": "Ta", "r²SCAN+rVV10": 56.6, "r²SCAN": 64.1, "PBEsol": 61.9, "LDA": 43.5, "HSE06": 60.7}, {"member": "V", "r²SCAN+rVV10": 42.2, "r²SCAN": 47.2, "PBEsol": 45.0, "LDA": 35.6, "HSE06": 44.9}], "agreement": {"margin": 0.4, "all methods": {"on_each_member's_sign": {"agree": 3, "disagree": 0}, "on_each_pair's_order": {"agree": 3, "disagree": 0}}, "r²SCAN against r²SCAN+rVV10": {"on_each_member's_sign": {"agree": 3, "disagree": 0}, "on_each_pair's_order": {"agree": 3, "disagree": 0}, "mean_difference": 6.77, "mean_absolute_difference_as_percent_of_the_mean_size": 13.7, "mean_absolute_difference_in_changes_between_members_as_percent_of_their_mean_size": 19.4}, "PBEsol against r²SCAN+rVV10": {"on_each_member's_sign": {"agree": 3, "disagree": 0}, "on_each_pair's_order": {"agree": 3, "disagree": 0}, "mean_difference": 3.77, "mean_absolute_difference_as_percent_of_the_mean_size": 7.6, "mean_absolute_difference_in_changes_between_members_as_percent_of_their_mean_size": 17.4}, "LDA against r²SCAN+rVV10": {"on_each_member's_sign": {"agree": 3, "disagree": 0}, "on_each_pair's_order": {"agree": 3, "disagree": 0}, "mean_difference": -9.57, "mean_absolute_difference_as_percent_of_the_mean_size": 19.3, "mean_absolute_difference_in_changes_between_members_as_percent_of_their_mean_size": 45.1}, "HSE06 against r²SCAN+rVV10": {"on_each_member's_sign": {"agree": 3, "disagree": 0}, "on_each_pair's_order": {"agree": 3, "disagree": 0}, "mean_difference": 3.67, "mean_absolute_difference_as_percent_of_the_mean_size": 7.4, "mean_absolute_difference_in_changes_between_members_as_percent_of_their_mean_size": 10.4}}}, {"quantity": "the monoclinic phase's mean static permittivity", "methods_and_checks": ["DFT, for one domain at 0 K, from structures that the learned potential PET-MAD proposed. Each functional has its own relaxations. Against measurements, the static permittivity of stress-free cells in r²SCAN+rVV10 had errors of −31 to +145% (8 values) in HfO2 and its alloys and −11 to +27% (6 values) in ZrO2 and its alloys."], "members": [{"member": "Nb", "r²SCAN+rVV10": 20.7, "r²SCAN": 21.1, "PBEsol": 21.6, "LDA": 20.3, "HSE06": 20.2}, {"member": "Ta", "r²SCAN+rVV10": 20.5, "r²SCAN": 20.9, "PBEsol": 21.3, "LDA": 20.1, "HSE06": 20.0}, {"member": "V", "r²SCAN+rVV10": 21.7, "r²SCAN": 22.1, "PBEsol": 22.9, "LDA": 21.4, "HSE06": 21.4}], "agreement": {"margin": 0.2, "all methods": {"on_each_member's_sign": {"agree": 3, "disagree": 0}, "on_each_pair's_order": {"agree": 2, "disagree": 0, "too_close_to_tell": 1}}, "r²SCAN against r²SCAN+rVV10": {"on_each_member's_sign": {"agree": 3, "disagree": 0}, "on_each_pair's_order": {"agree": 2, "disagree": 0, "too_close_to_tell": 1}, "mean_difference": 0.4, "mean_absolute_difference_as_percent_of_the_mean_size": 1.9, "mean_absolute_difference_in_changes_between_members_as_percent_of_their_mean_size": 0.0}, "PBEsol against r²SCAN+rVV10": {"on_each_member's_sign": {"agree": 3, "disagree": 0}, "on_each_pair's_order": {"agree": 2, "disagree": 0, "too_close_to_tell": 1}, "mean_difference": 0.967, "mean_absolute_difference_as_percent_of_the_mean_size": 4.6, "mean_absolute_difference_in_changes_between_members_as_percent_of_their_mean_size": 33.3}, "LDA against r²SCAN+rVV10": {"on_each_member's_sign": {"agree": 3, "disagree": 0}, "on_each_pair's_order": {"agree": 2, "disagree": 0, "too_close_to_tell": 1}, "mean_difference": -0.367, "mean_absolute_difference_as_percent_of_the_mean_size": 1.7, "mean_absolute_difference_in_changes_between_members_as_percent_of_their_mean_size": 8.3}, "HSE06 against r²SCAN+rVV10": {"on_each_member's_sign": {"agree": 3, "disagree": 0}, "on_each_pair's_order": {"agree": 2, "disagree": 0, "too_close_to_tell": 1}, "mean_difference": -0.433, "mean_absolute_difference_as_percent_of_the_mean_size": 2.1, "mean_absolute_difference_in_changes_between_members_as_percent_of_their_mean_size": 16.7}}}]}